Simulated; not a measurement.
{"formula": "Dy5Mo2O12", "space_group": "C2", "property": "magnetic ground state among collinear orders", "method": {"name": "r²SCAN+U (U = 2.7 eV on Mo)", "program": "our DFT code", "known_error": "On oxides and halides with a U in our tests, it told rightly whether a magnet has a net moment or is an antiferromagnet in 158 of 184, missed measured ordered moments by 0.3 μB on average, and gave an order to 10 of 11 that really have none. Its competing phases and elements may have used one too. Put on one zero, their energies agreed within 0.13 meV per atom in nine of ten, but about one magnetic run in fifty ended in another state."}, "notes": ["The moments are spins alone, and a site's is that within a sphere whose radius is about 0.4 of its atom's shortest bond. That holds only a third to three quarters of a 4d or 5d ion's spin.", "A label such as Mo1 counts that element's sites, in the structure's order.", "Dy is calculated as trivalent, with its 4f electrons held in the core, so their moment and levels are left out. Its PAW file is pslibrary's, regenerated with an added f projector that was set by agreement with VASP.", "The gap in r²SCAN+U may be too narrow, but a U on Mo or W can also open a gap in a crystal that is really a metal.", "With a U, an order of the d orbitals can distort a crystal far more than it really does."], "caution": "Some of these results are doubtful; see the notes after them.", "values": {"magnetic_order_without_4f_moments": "antiferromagnetic", "kind_of_order_is_decided_in_this_method": true, "net_moment_without_4f_moments_μB_per_formula_unit": 0.0, "site_moments_without_4f_moments_μB": {"Mo1": [0.72, -0.72], "Mo2": [0.21, -0.21]}, "list_of_orders": [{"order": "the ground state's order (spins opposed in all of the Mo1–Mo1 pairs at 5.75 Å, half at 6.76 Å and none at 7.48 Å)", "energy_meV_per_magnetic_atom": -3.0}, {"order": "spins opposed in all of the Mo1–Mo1 pairs at 5.75 Å, half at 6.76 Å and all at 7.48 Å", "energy_meV_per_magnetic_atom": -2.8}, {"order": "spins opposed in none of the Mo1–Mo1 pairs at 5.75 Å, all at 6.76 Å and none at 7.48 Å", "energy_meV_per_magnetic_atom": -0.3}, {"order": "spins opposed in none of the Mo1–Mo1 pairs at 5.75 Å, all at 6.76 Å and all at 7.48 Å", "energy_meV_per_magnetic_atom": -0.1}, {"order": "parallel spins", "energy_meV_per_magnetic_atom": 0}]}, "structure": {"cell": {"a": 12.243, "b": 5.747, "c": 7.478, "beta": 107.97}, "sites": [["Dy", "2a", 0, 0, 0], ["Dy", "4c", 0.1866, 0.5044, 0.3231], ["Dy", "4c", 0.1951, 0.5001, 0.861], ["Mo", "2b", 0, 0.2391, 0.5], ["Mo", "2b", 0, 0.7944, 0.5], ["O", "4c", 0.0003, 0.5133, 0.6835], ["O", "4c", 0.0005, 0.0146, 0.2972], ["O", "4c", 0.1534, 0.7503, 0.0728], ["O", "4c", 0.1563, 0.2545, 0.0772], ["O", "4c", 0.1592, 0.7504, 0.582], ["O", "4c", 0.1687, 0.2665, 0.5839]], "relaxed_in": "r²SCAN+U (U = 2.7 eV on Mo)", "starting_structure": "a calculated one from the Materials Project"}, "ground_state": {"method": "r²SCAN+U", "program": "our DFT code", "energy_above_hull_meV_per_atom": 0}, "notes_on_the_results": {"notes": ["By their coarse meshes of k-points, the list's energies can be several meV off.", "The crystal's relaxation began in space group C2/m with 19 atoms in the primitive cell, and didn't keep that symmetry.", "Spins are opposed in all of the Mo1–Mo1 pairs at 5.75 Å and in half at 6.76 Å. The spins form alternating (110) layers, 5.2 Å apart.", "This is the lowest state found from seven collinear starts. The list's distances and energies, per magnetic atom, are from rougher runs with fewer k-points, on the structure relaxed from parallel spins. With the full k-points, and relaxed only where that promised a gain, this state lies 3.0 meV per magnetic atom below parallel spins. Relaxing this order promised next to no gain, so its structure is the one to which the parallel start relaxed. The list leaves out further states, from +0.2 up. The atoms that count as magnetic here are half of the Mo.", "The electrons with a U may settle in several states, and this is the lowest that a search found in this cell. The orbitals with a U have less symmetry than the starting structure, and the atoms were free to follow.", "A U works against bonds between atoms of Mo or W, and favours moments in their place: in our tests with r²SCAN, it removed the pairs of MoO₂'s measured structure, and took the real La₂Mo₂O₇ from 9 to 67 meV per atom above the hull. Here such atoms have moments and lie near enough to bond, so those moments, the structure and any gap may be false."]}}